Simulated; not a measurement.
{"formula": "ZrVGe", "space_group": "P4/nmm", "property": "magnetic ground state among collinear orders", "method": {"name": "r²SCAN", "program": "dft", "known_error": "On metals of V to Ni other than oxides and halides in our tests, it told rightly whether a magnet has a net moment or is an antiferromagnet in 82 of 96, made strong magnets' net moments 14% too large on average, and gave moments to 13 of 22 that have no magnetic order. Its competing phases and elements may have used any of our builds. Put on one zero, their energies agreed within 0.13 meV per atom in nine of ten, but about one magnetic run in fifty ended in another state."}, "notes": ["The moments are spins alone, and a site's is that within a sphere whose radius is about 0.4 of its atom's shortest bond.", "Plain r²SCAN's moments in the antiferromagnetic metals that we tested were about right where the measured ones are large, but 1 to 2 μB too high where those are about 2 μB or less. Plain r²SCAN also gives moments, small or large, to many metals that have no magnetic order."], "caution": "Some of these results are doubtful; see the notes after them.", "structure": {"origin_choice": 2, "cell": {"a": 3.728, "c": 7.335}, "sites": [["Zr", "2c", 0.25, 0.25, 0.3609], ["V", "2a", 0.75, 0.25, 0], ["Ge", "2c", 0.25, 0.25, 0.7514]], "relaxed_in": "r²SCAN", "starting_structure": "a calculated one from the Open Quantum Materials Database"}, "values": {"magnetic_order": "antiferromagnetic", "kind_of_order_is_decided_in_this_method": true, "net_moment_μB_per_formula_unit": 0.0, "site_moments_μB": {"V": [0.94, -0.94]}, "list_of_orders": [{"order": "the ground state's order (spins opposed in all of the V–V pairs at 2.63 Å and all at 7.33 Å)", "energy_meV_per_magnetic_atom": -10.9}, {"order": "spins opposed in all of the V–V pairs at 2.63 Å and none at 7.33 Å", "energy_meV_per_magnetic_atom": -10.7}, {"order": "spins opposed in all of the V–V pairs at 2.63 Å and half at 7.33 Å", "energy_meV_per_magnetic_atom": -9.1}, {"order": "no moments", "energy_meV_per_magnetic_atom": 0}]}, "ground_state": {"method": "r²SCAN", "program": "dft", "energy_above_hull_meV_per_atom": 0}, "notes_on_the_results": {"notes": ["By their coarse meshes of k-points, the list's energies can be several meV off.", "Spins are opposed in all of the V–V pairs at 2.64 Å and in none at 3.73 Å. Only some starts reach its moments, and DFT often gives such a metal moments that the real one lacks, so this one's may not be real.", "This is the lowest state found from 12 collinear starts. The list's distances and energies, per V, are from rougher runs with fewer k-points, on the structure relaxed from parallel spins. With the two compared states relaxed and with the full k-points, this state lies 12.3 meV per V below the state without moments."]}}